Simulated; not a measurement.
{"formula": "TiRhAs", "space_group": "F-43m", "property": "large polarons", "method": {"name": "r²SCAN, by Fröhlich's model and Feynman's solution of it, from the band masses, the Born charges and the vibrations at Γ", "program": "dft", "known_error": "In our tests on six simple semiconductors and halides, the electrons' coupling lay within 20% of the value that follows from measurements in five (listed by Devreese, arXiv:cond-mat/0004497) and was half of it in CuCl (whose measured phonon we took from memory), and holes, edges of d or f bands and compounds of Pb, Bi or Po weren't tested."}, "notes": ["Spin–orbit coupling is left out. Where an edge is made of the levels of As, other than s levels, it can change that carrier's mass severalfold, and the other values change with the mass.", "Masses are in electron masses, at the polar phonons' energy from each band edge, and α is the Fröhlich coupling. The model leaves out short-range forces, which can trap a carrier whatever its α."], "caution": "Some of these results are doubtful; see the notes after them.", "structure": {"cell": {"a": 5.856}, "sites": [["Ti", "4a", 0, 0, 0], ["Rh", "4c", 0.25, 0.25, 0.25], ["As", "4b", 0.5, 0.5, 0.5]], "relaxed_in": "r²SCAN", "starting_structure": "a calculated one from the Open Quantum Materials Database"}, "values": {"electron_frohlich_coupling": 0.283, "electron_polaron_binding_meV": 11, "electron_polaron_mass_m_e": 0.66, "hole_frohlich_coupling": 0.328, "hole_polaron_binding_meV": 12, "hole_polaron_mass_m_e": 0.87, "mean_longitudinal_polar_phonon_meV": 38}, "ground_state": {"method": "r²SCAN", "program": "dft", "energy_above_hull_meV_per_atom": 0, "magnetic_order": "none"}, "notes_on_the_results": {"notes": ["ε∞ is 16.96 and ε₀ is 24.7, and 1/ε∞ − 1/ε₀, as a mean over directions, is 0.0185. The longitudinal polar modes that screen most lie at about 38 meV.", "Electrons, at X: the conductivity mass is 0.63, and α uses ⟨√m⟩² = 0.65. Summed over the polar modes, α is 0.28, and with a mean phonon of 38 meV the length √(ħ/2mω) is 12.5 Å. The polaron is bound by 10.7 meV, and its mass is 0.66.", "Holes, at Γ: the conductivity mass is 0.81, and α uses ⟨√m⟩² = 0.87, over 3 bands. Summed over the polar modes, α is 0.33, and with a mean phonon of 38 meV the length √(ħ/2mω) is 10.8 Å. The polaron is bound by 12.4 meV, and its mass is 0.87. With the band's anisotropy, the coupling is taken to add to the polaron's mass as α = 0.36 would in a round band. By direction and band, the masses run from about 0.25 to 3.8 or more, so one mass stands for them only roughly.", "With so narrow a calculated gap, ε∞ and a light band's mass can be far off, and the polarons' values with them.", "The remaining notes are on the crystal's structure and ground state.", "At its size, the gap in r²SCAN is typically 20 to 40% too narrow, by our tests, and can be under half the real one."]}, "run_times": {"this_property": ["r²SCAN DFPT Γ-point phonons, permittivity and Born charges with their ground state (3 atoms, 7×7×7 k-mesh, further k-points of its own for the field's response): 20 s on 4 vCPUs (Intel Xeon).", "r²SCAN single point with band energies, 2 runs (3 atoms, 6×6×6 k-mesh): 7 s (bands at 56 k-points) and 7 s (bands at 49 k-points) on 4 vCPUs (Intel Xeon).", "Together these used 2.3 vCPU-minutes."]}}